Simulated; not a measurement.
{"property": "hyperfine couplings of a paramagnetic defect, as ESR and ENDOR would see them", "host": "monoclinic HfO₂", "formula": "HfO2", "defect": "an interstitial Mo", "symbol": "Mo_i", "charge": 1, "spin_S": "1/2", "method": "Every coupling is calculated by DFT, and not measured, in the plane-wave PAW program VASP 6.6.1 (a patched build), with the tensors as in Szász, Hornos, Marsman and Gali (Phys. Rev. B 88, 075202). Each is under its method's name: the screened hybrid HSE06; DD-PBE0, an unscreened hybrid with a share of 1/ε∞ = 0.22 of exact exchange (with ε∞ from r²SCAN in our DFT code); the meta-GGA r²SCAN; or the GGA PBEsol. With less exact exchange a trapped carrier tends to spread further. The cell has 144 sites, on r²SCAN's lattice from our DFT code, with the Γ point alone, a cutoff of 400 eV and the PAW files Hf_sv, Mo_sv_GW and O. The starting structure and the spin came from an earlier search over sites, shapes and spins, in r²SCAN and HSE06 in our DFT code. HSE06 relaxed it at that spin, aiming at forces under 0.05 eV/Å. Each method was then made self-consistent at that one structure and spin, from HSE06's orbitals. The contact term includes VASP's perturbative term for the core's polarisation at Mo and O, which VASP finds with a GGA's potential in every method. It leaves out the frozen core's polarisation at Hf. No quadrupole coupling is given for Hf, as the field gradient there depends too much on the PAW file or on spin–orbit coupling. The calculation is scalar-relativistic, with no spin–orbit coupling, and so has no g shift and no orbital term. It has no vibrations either. Nuclear spins, moments and abundances are from EasySpin's table, after Stone (IAEA INDC(NDS)-0658 and 0650).", "lab_check": "For transition-metal guests' own nuclei, the method missed its check against 28 measured couplings: HSE06's median error in a coupling's size was 39%, with 8 within 30%. DD-PBE0's was 39%, r²SCAN's 51% and PBEsol's 48%. Even the 16 d³ and d⁵ ions of V to Fe, which have little orbital moment, were all too small in size in HSE06, by 30 to 57%. The 5 d⁷ and d⁸ ions of Co, Ni and Cu, whose orbital term is left out, were all too large, by 15 to 216%. For nuclei other than transition-metal guests' own, the method passed its check against 73 measured couplings of 45 centres: HSE06's median error in a coupling's size was 7%, with 65 within 30%. DD-PBE0's was 7%, r²SCAN's 10% and PBEsol's 19%. HSE06's median error in 16 measured quadrupole couplings' sizes was 8%, and 58 of 71 centres had the point group of their source's model. Signs weren't checked, and many of the measured values were read from abstracts or from others' tables. Another 8 measured centres have no finished calculation.", "known_error": "In tests in HSE06 on a few centres, the largest coupling of the atom with the most spin changed by up to 7% in a cell twice as large (5 centres, in SiC, AlN, Si₃N₄ and HfO₂), by up to 3% with a higher cutoff and finer grids (9 centres), and by under 1% when relaxed further (10). In the first two of those tests, weaker couplings changed by up to 11% and 6%. All of those were at the Γ point. For five more centres in smaller cells of InGaZnO₄, In₂O₃ and ZnO, three of them at a mean-value point, the higher cutoff and finer grids changed none by over 4%. In narrower gaps the spin reaches further, and the errors are larger: for Se⁺ in Si, in PBEsol, 512 sites on a mesh changed the nearest Si's coupling by about 20%, and a weaker one by over a factor of two. Each PAW file was tested on a few small radicals or free ions, against all-electron X2C in PySCF in the same functional, with the coupling's operator by our own code. Each isotope below has VASP's error in a for the worst test with s-like spin, and for the worst with pure p or d spin, whose a comes from polarisation alone, where there was such a test. Those errors are percentages of the all-electron HSE06 value, and a positive one lies on the side away from zero. With p or d spin, much of r²SCAN's and PBEsol's difference from HSE06 in a is this error in the core's treatment, so b and the atoms' spins compare the functionals more fairly. The field gradients weren't tested in that way. Quadrupole couplings of B, Zn, Ga, Ge and In may be somewhat off. Searching 47 defects again, with three times the random moves, found a state that was over 0.1 eV lower at 5 of their 154 stable charges (3%), all in oxides.", "definitions": "Couplings are for H = S·A·I, with the state's whole spin S, and include the sign of the isotope's magnetic moment. The isotropic part a is the contact term. The axial part b is half of the dipolar principal value of largest size, so an axial tensor has a + 2b along its axis and a − b across it. At g = 2, 28.0 MHz splits a line by 1 mT. Vzz is the electric field gradient's principal value of largest size, and η is |Vxx − Vyy|/|Vzz|. In the methods other than HSE06, b and Vzz are from the principal values whose axes lie nearest to HSE06's. An atom's spin is the net spin, in electrons, of all the space that is nearer to it than to any other atom, so a vacancy's is shared among its neighbours. The parts by angular momentum are those within its PAW sphere, which misses much of a diffuse orbital and can take in some of a neighbour's. Places are in Å from the defect's middle. They and the axes are in the Cartesian frame of the primitive cell below. A small v is a vacancy.", "notes": ["Another state, with S = 3/2, was relaxed too, and in HSE06 lies 0.35 eV above this one.", "Spin lies in the d shell of Mo. Except in high-spin d⁵ and octahedral d³, the missing orbital term can change its couplings by up to a factor of three, or even their sign."], "structure_in_HSE06": {"in_words": "One Mo lies between the sites, with 6 O at 2.10 to 2.23 Å and 3 Hf at 2.58 to 2.70 Å.", "atoms_as_element_x_y_z_spin": ["Mo 0.00 0.00 0.00 0.78", "O 1.36 1.26 -0.98 0.01", "O -1.14 -1.26 1.24 0.02", "O -1.45 1.59 0.12 0.02", "O 0.86 1.21 1.62 0.02", "O -0.60 -1.61 -1.41 0.01", "O 1.71 -1.28 -0.62 0.01", "Hf 0.75 -0.27 -2.46 0.00", "Hf 0.24 -2.62 0.37 0.00", "Hf 2.58 0.14 0.79 0.01", "O 1.34 -1.46 2.01 0.05", "Hf -2.73 0.06 0.83 0.01", "Hf 0.28 2.84 0.33 0.00", "O -0.99 0.86 -2.63 0.03"]}, "spin_on_all_atoms_by_element": {"HSE06": {"Hf": 0.03, "Mo": 0.78, "O": 0.19}, "DD-PBE0": {"Hf": 0.03, "Mo": 0.78, "O": 0.19}, "r²SCAN": {"Hf": 0.03, "Mo": 0.78, "O": 0.19}, "PBEsol": {"Hf": 0.06, "Mo": 0.72, "O": 0.22}}, "isotopes": {"⁹⁵Mo": {"I": "5/2", "γ/2π_MHz/T": -2.788, "Q_barn": -0.022, "natural_abundance_percent": 15.92, "tests_on_radicals": {"with pure d spin": {"all_electron_a_in_HSE06_MHz": 182, "VASP's_error_percent": {"HSE06": -7, "r²SCAN": -14, "PBEsol": -7}}}}, "¹⁷O": {"I": "5/2", "γ/2π_MHz/T": -5.774, "Q_barn": -0.0256, "natural_abundance_percent": 0.038, "tests_on_radicals": {"with s-like spin": {"all_electron_a_in_HSE06_MHz": -275, "VASP's_error_percent": {"HSE06": 3, "r²SCAN": 15, "PBEsol": 6}}, "with pure p spin": {"all_electron_a_in_HSE06_MHz": -58.8, "VASP's_error_percent": {"HSE06": 5, "r²SCAN": 69, "PBEsol": 19}}, "VASP's_error_in_b_in_HSE06_percent": 2}}, "¹⁷⁷Hf": {"I": "7/2", "γ/2π_MHz/T": 1.728, "Q_barn": 3.37, "natural_abundance_percent": 18.6, "tests_on_radicals": {"with pure d spin": "none", "with s-like spin": {"all_electron_a_in_HSE06_MHz": 511, "VASP's_error_percent": {"HSE06": 10, "r²SCAN": 10, "PBEsol": 12}}, "VASP's_error_in_b_in_HSE06_percent": -7}}}, "about_the_shells": "No symmetry was imposed on the runs. The approximate point group has those of the crystal's operations that keep the nearby atoms within 0.07 Å (0.2 Å in a flexible network, if its bonds match), and the main spins and their couplings within 15%, in HSE06 or on a mesh if one was run. Spins and tensors are averaged over it, since the supercell and its k-point often have less symmetry than the defect. Where they split like nuclei by more than that, the group found is too low. A shell is the nuclei of one element that lie about as far from the defect's middle and whose principal values match within about 5% of the largest, by symmetry or by chance. Its values are their mean, and its place, neighbours and axis are those of one of them. Only the defect's own atoms, those with the most spin and the most strongly coupled are given, and none that lies nearly as close to the defect's image in the next cell. The values are for one frozen structure, whose spin can be gathered on fewer atoms than ESR finds. A real centre that hops or tunnels between like distortions shows their average, and one on another of the host's sites may differ.", "approximate_point_group": "C1", "shells": [{"nucleus": "⁹⁵Mo", "count": 1, "role": "the defect's own and the one with the most spin in HSE06", "place_Å": "0.00 0.00 0.00", "neighbours": "6 O at 2.10 to 2.23 Å and 3 Hf at 2.58 to 2.70 Å", "spin_on_each_atom": {"HSE06": 0.782, "DD-PBE0": 0.777, "r²SCAN": 0.775, "PBEsol": 0.722}, "spin_in_its_sphere_in_HSE06": {"s": 0.009, "d": 0.656, "f": 0.001}, "isotropic_a_MHz": {"PBEsol": -57.8}, "core's_part_of_a_in_HSE06_MHz": 13.7, "axial_b_MHz": {"HSE06": -19.9, "DD-PBE0": -20.1, "r²SCAN": -16.1, "PBEsol": -22.0}, "principal_values_in_HSE06_MHz": [-71.8, -20.5, -3.82], "axis_of_b_in_HSE06": "0.45 -0.44 0.78", "quadrupole_coupling_eQVzz/h_MHz": {"HSE06": 5.13, "DD-PBE0": 5.12, "r²SCAN": 4.95, "PBEsol": 4.91}, "η_in_HSE06": 0.74}, {"nucleus": "¹⁷O", "count": 1, "place_Å": "1.34 -1.46 2.01", "from_the_nearest_atom_with_the_most_spin_Å": 2.82, "neighbours": "4 Hf at 2.14 to 2.36 Å", "spin_on_each_atom": {"HSE06": 0.049, "DD-PBE0": 0.05, "r²SCAN": 0.049, "PBEsol": 0.055}, "spin_in_its_sphere_in_HSE06": {"s": 0.003, "p": 0.027}, "isotropic_a_MHz": {"HSE06": -25.8, "DD-PBE0": -25.6, "r²SCAN": -27.9, "PBEsol": -24.2}, "core's_part_of_a_in_HSE06_MHz": 4.33, "axial_b_MHz": {"HSE06": -5.85, "DD-PBE0": -5.91, "r²SCAN": -6.11, "PBEsol": -6.47}, "principal_values_in_HSE06_MHz": [-37.4, -19.9, -19.9], "axis_of_b_in_HSE06": "0.44 -0.57 0.69", "quadrupole_coupling_eQVzz/h_MHz": {"HSE06": 0.64, "DD-PBE0": 0.64, "r²SCAN": 0.65, "PBEsol": 0.62}, "η_in_HSE06": 0.6}, {"nucleus": "¹⁷O", "count": 1, "place_Å": "-0.99 0.86 -2.63", "from_the_nearest_atom_with_the_most_spin_Å": 2.93, "neighbours": "3 Hf at 2.03 to 2.12 Å", "spin_on_each_atom": {"HSE06": 0.031, "DD-PBE0": 0.032, "r²SCAN": 0.032, "PBEsol": 0.036}, "spin_in_its_sphere_in_HSE06": {"s": 0.002, "p": 0.016}, "isotropic_a_MHz": {"HSE06": -17.7, "DD-PBE0": -17.7, "r²SCAN": -19.5, "PBEsol": -17.2}, "core's_part_of_a_in_HSE06_MHz": 2.56, "axial_b_MHz": {"HSE06": -3.59, "DD-PBE0": -3.63, "r²SCAN": -3.88, "PBEsol": -3.99}, "principal_values_in_HSE06_MHz": [-24.9, -14.2, -14.1], "axis_of_b_in_HSE06": "0.21 -0.22 0.95", "quadrupole_coupling_eQVzz/h_MHz": {"HSE06": 0.95, "DD-PBE0": 0.91, "r²SCAN": 0.76, "PBEsol": 0.76}, "η_in_HSE06": 0.79}, {"nucleus": "¹⁷⁷Hf", "count": 1, "place_Å": "2.05 -2.91 3.40", "from_the_nearest_atom_with_the_most_spin_Å": 4.93, "neighbours": "7 O at 2.04 to 2.26 Å", "spin_on_each_atom": {"HSE06": 0.005, "DD-PBE0": 0.005, "r²SCAN": 0.006, "PBEsol": 0.007}, "spin_in_its_sphere_in_HSE06": {"d": 0.005}, "isotropic_a_MHz": {"HSE06": 14.4, "DD-PBE0": 14.7, "r²SCAN": 15.0, "PBEsol": 18.2}, "axial_b_MHz": {"HSE06": 0.89, "DD-PBE0": 0.91, "r²SCAN": 0.88, "PBEsol": 1.11}, "principal_values_in_HSE06_MHz": [16.1, 13.5, 13.4], "axis_of_b_in_HSE06": "-0.26 0.69 -0.68"}, {"nucleus": "¹⁷O", "count": 1, "place_Å": "-1.45 1.59 0.12", "from_the_nearest_atom_with_the_most_spin_Å": 2.15, "neighbours": "3 Hf at 2.12 to 2.21 Å and 1 Mo at 2.15 Å", "spin_on_each_atom": {"HSE06": 0.024, "DD-PBE0": 0.024, "r²SCAN": 0.024, "PBEsol": 0.028}, "spin_in_its_sphere_in_HSE06": {"p": 0.006}, "isotropic_a_MHz": {"HSE06": -0.16, "DD-PBE0": -0.19, "r²SCAN": -1.7, "PBEsol": -0.09}, "core's_part_of_a_in_HSE06_MHz": 1.21, "axial_b_MHz": {"HSE06": -3.32, "DD-PBE0": -3.34, "r²SCAN": -3.34, "PBEsol": -3.51}, "principal_values_in_HSE06_MHz": [-6.8, 4.22, 2.11], "axis_of_b_in_HSE06": "0.22 -0.17 0.96", "quadrupole_coupling_eQVzz/h_MHz": {"HSE06": -2.42, "DD-PBE0": -2.44, "r²SCAN": -2.44, "PBEsol": -2.59}, "η_in_HSE06": 0.58}, {"nucleus": "¹⁷O", "count": 1, "place_Å": "-1.14 -1.26 1.24", "from_the_nearest_atom_with_the_most_spin_Å": 2.1, "neighbours": "1 Mo at 2.10 Å and 3 Hf at 2.10 to 2.18 Å", "spin_on_each_atom": {"HSE06": 0.023, "DD-PBE0": 0.023, "r²SCAN": 0.024, "PBEsol": 0.027}, "spin_in_its_sphere_in_HSE06": {"p": 0.005}, "isotropic_a_MHz": {"HSE06": 0.13, "DD-PBE0": 0.11, "r²SCAN": -1.54, "PBEsol": 0.33}, "core's_part_of_a_in_HSE06_MHz": 0.91, "axial_b_MHz": {"HSE06": -2.97, "DD-PBE0": -2.98, "r²SCAN": -2.91, "PBEsol": -3.09}, "principal_values_in_HSE06_MHz": [-5.82, 4.11, 2.09], "axis_of_b_in_HSE06": "0.85 -0.15 0.51", "quadrupole_coupling_eQVzz/h_MHz": {"HSE06": -2.04, "DD-PBE0": -2.06, "r²SCAN": -2.09, "PBEsol": -2.17}, "η_in_HSE06": 0.76}, {"nucleus": "¹⁷O", "count": 1, "place_Å": "0.86 1.21 1.62", "from_the_nearest_atom_with_the_most_spin_Å": 2.2, "neighbours": "4 Hf at 2.15 to 2.40 Å and 1 Mo at 2.20 Å", "spin_on_each_atom": {"HSE06": 0.021, "DD-PBE0": 0.021, "r²SCAN": 0.021, "PBEsol": 0.023}, "spin_in_its_sphere_in_HSE06": {"p": 0.005}, "isotropic_a_MHz": {"HSE06": -1.07, "DD-PBE0": -1.14, "r²SCAN": -2.85, "PBEsol": -1.65}, "core's_part_of_a_in_HSE06_MHz": 0.94, "axial_b_MHz": {"HSE06": -2.36, "DD-PBE0": -2.37, "r²SCAN": -2.4, "PBEsol": -2.53}, "principal_values_in_HSE06_MHz": [-5.8, 1.81, 0.78], "axis_of_b_in_HSE06": "-0.15 0.95 -0.26", "quadrupole_coupling_eQVzz/h_MHz": {"HSE06": -2.18, "DD-PBE0": -2.19, "r²SCAN": -2.14, "PBEsol": -2.35}, "η_in_HSE06": 0.36}, {"nucleus": "¹⁷⁷Hf", "count": 1, "place_Å": "-2.73 0.06 0.83", "from_the_nearest_atom_with_the_most_spin_Å": 2.85, "neighbours": "7 O at 2.10 to 2.26 Å", "spin_on_each_atom": {"HSE06": 0.006, "DD-PBE0": 0.006, "r²SCAN": 0.007, "PBEsol": 0.01}, "spin_in_its_sphere_in_HSE06": {"d": 0.006}, "isotropic_a_MHz": {"HSE06": -4.7, "DD-PBE0": -4.62, "r²SCAN": -5.34, "PBEsol": -3.94}, "axial_b_MHz": {"HSE06": 0.25, "DD-PBE0": 0.26, "r²SCAN": 0.22, "PBEsol": 0.27}, "principal_values_in_HSE06_MHz": [-5.19, -4.71, -4.19]}], "agreement_between_methods": {"about": "Each is against HSE06. The overlap is 1 − Σ|s − s′|/Σ(|s| + |s′|) over all atoms, and is 1 where their spins are the same. The counts and the mean are over the shells above that have a principal value of 5 MHz or more in HSE06, and the mean is of the changes' sizes, in the principal value whose axis lies nearest to that of HSE06's largest. DD-PBE0 has nearly HSE06's share of exact exchange in this host, so their agreement is little test.", "DD-PBE0": {"overlap_of_the_atoms'_spins": 1.0, "shells_with_the_same_sign_of_a": "8 of 8", "same_strongest_shell": true, "mean_change_in_the_largest_principal_value_percent": 1}, "r²SCAN": {"overlap_of_the_atoms'_spins": 0.99, "shells_with_the_same_sign_of_a": "7 of 8", "same_strongest_shell": true, "mean_change_in_the_largest_principal_value_percent": 16}, "PBEsol": {"overlap_of_the_atoms'_spins": 0.94, "shells_with_the_same_sign_of_a": "8 of 8", "same_strongest_shell": true, "mean_change_in_the_largest_principal_value_percent": 13}}, "host_crystal": {"space_group": "P2_1/c", "primitive_cell_Å": ["5.1136 0.0000 -0.0068", "0.0000 5.1816 0.0000", "-0.8647 0.0000 5.2237"], "supercell_matrix": [[-1, 2, -1], [1, 2, 1], [2, -1, -1]], "nearest_image_Å": 12.4}, "run_times": ["a rough start in PBEsol or PBEsol+U, an HSE06 relaxation, and the couplings in HSE06 and then in the three other methods, in VASP (145 atoms): 9,201 s on 16 vCPUs (AMD EPYC).", "a rough start in PBEsol or PBEsol+U and an HSE06 relaxation of the other state, in VASP (145 atoms): 6,098 s on 16 vCPUs (AMD EPYC)."]}